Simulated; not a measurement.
{"formula": "Tl2LaPuSe4", "space_group": "P2/m", "property": "Bader charges", "method": {"name": "r²SCAN+rVV10, with Bader's analysis of the density", "program": "our DFT code", "known_error": "In our tests on over 100 crystals, our DFT code's and VASP's mean charges of an element differed by 0.01 e in the median, and by about 0.3 e at most, in perchlorates, where our DFT code's match a calculation with all the electrons."}, "notes": ["A Bader charge is not an oxidation state: in a salt it's usually smaller, and in an alloy it also counts how the atoms share the space.", "Our own script averages the atoms' charges, and gives any maximum of the density on a bond between two like atoms of a non-metal or metalloid to those atoms.", "The values leave out spin–orbit coupling.", "The remaining notes are on the crystal's structure and ground state.", "A partly filled 5f shell has several states in r²SCAN, and a calculation can end in one that is up to 0.1 eV per atom above the lowest, with another gap and another ranking of the magnetic orders.", "r²SCAN puts the filled 5f levels of plutonium too high and the empty ones too low, so the real gap may be much wider than r²SCAN's.", "r²SCAN+rVV10 can choose the wrong magnetic order, or give one to a crystal that really has none."], "caution": "The crystal's structure or ground state is in some doubt; see the notes after the results.", "structure": {"cell": {"a": 7.507, "b": 4.315, "c": 8.002, "beta": 108.16}, "sites": [["Tl", "1a", 0, 0, 0], ["Tl", "1e", 0.5, 0.5, 0], ["La", "1f", 0, 0.5, 0.5], ["Pu", "1g", 0.5, 0, 0.5], ["Se", "2m", 0.2439, 0, 0.7135], ["Se", "2n", 0.2696, 0.5, 0.2901]], "relaxed_in": "r²SCAN+rVV10", "starting_structure": "a calculated one from the Alexandria database"}, "values": {"mean_charges_e": {"Tl": 0.56, "La": 1.82, "Pu": 1.72, "Se": -1.17}, "mean_basin_volumes_Å3": {"Tl": 31.8, "La": 22.1, "Pu": 22.0, "Se": 34.7}}, "ground_state": {"method": "r²SCAN+rVV10", "program": "our DFT code", "energy_above_hull_meV_per_atom": 1, "magnetic_order": "antiferromagnetic"}, "notes_on_the_results": {"notes": ["The remaining notes are on the crystal's structure and ground state.", "The ground state's moments on plutonium are the spins alone, without the orbital moments that spin–orbit coupling brings. The real moments on plutonium, and their order, may be quite different, or they may vanish."]}, "run_times": {"this_property": ["Our DFT code, r²SCAN+rVV10 single point with Bader charges (16 atoms, 80 k-points, spin-polarised): 4.9 min on 16 vCPUs (Intel Xeon)."]}}